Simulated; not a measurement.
{"formula": "LaCuOSe", "space_group": "P4/nmm", "property": "point defect", "of": {"defect": "Mg on La's site"}, "method": {"name": "r²SCAN supercell at one k-point, searched from several starting structures in PBEsol, corrected for its size, and set against HSE06's band edges", "program": "VASP 6.6.1, with our DFT code for the band edges and the permittivity, and pydefect 0.10.1 for the correction", "known_error": "Twenty-four acceptors' levels were 0.26 eV from measured ones on average, and mostly too deep; formation energies were 0.5 eV off for Schottky and Frenkel pairs, nearly all in halides, and a like calculation of neutral oxygen vacancies was 0.8 eV off."}, "notes": ["Charges from +1 to −1 were calculated, in a supercell of 64 atoms whose images lie 11.5 Å apart. There, at one mean-value k-point, away from Γ, VASP relaxed eight defect structures with PBEsol, and then, with r²SCAN, the best at each charge that the defect held. A relaxation stops, often at its first step in the second functional, once it is predicted to gain under 4 meV more in the first or 8 meV in the second, and that gain is counted. One that runs out of steps may have up to 50 meV left. The size correction (after Kumagai and Oba) uses a static permittivity of 17 to 21 by axis.", "The remaining notes are on the crystal's structure and ground state.", "r²SCAN puts Cu's and Ag's filled d levels too high, so such a compound's gap is typically 0.6 to 1.1 eV too narrow, and can close."], "caution": "Some of these results are doubtful; see the notes after them.", "structure": {"origin_choice": 2, "cell": {"a": 4.057, "c": 8.815}, "sites": [["La", "2c", 0.25, 0.25, 0.3596], ["Cu", "2a", 0.75, 0.25, 0], ["O", "2b", 0.75, 0.25, 0.5], ["Se", "2c", 0.25, 0.25, 0.8331]], "relaxed_in": "r²SCAN", "starting_structure": "a measured one from the Crystallography Open Database"}, "values": {"host_band_gap_eV": 2.71, "stable_charges": [0, -1], "transition_levels": [{"charges": "0/-1", "above_valence_band_eV": 0.04, "below_conduction_band_eV": 2.68, "kind": "shallow acceptor"}], "formation_energy_with_fermi_level_at_valence_band_top_eV": {"0": 1.51, "-1": 1.55}, "formation_energy_with_fermi_level_in_mid_gap_eV": 0.19, "growth_for_these_energies": {"favours_the_defect": "most", "chemical_potentials_from_elements_at_0_K_eV": {"Mg": -3.0, "La": -5.54}, "in_equilibrium_with": ["solid CuSe from our own calculations", "solid MgO from the Materials Project"]}}, "ground_state": {"method": "r²SCAN", "program": "our DFT code", "energy_above_hull_meV_per_atom": 0, "magnetic_order": "none"}, "notes_on_the_results": {"notes": ["Aligned by the mean electrostatic potential, HSE06's valence-band top lies 0.59 eV below r²SCAN's, and its conduction-band bottom 0.26 eV above r²SCAN's, whose gap is 1.86 eV with the supercell's settings. Unless it is said below, a deep level stays put while those edges move, so its depth changes by that edge's shift.", "The level (0/−1) is shallow: no deeper state of its hole was found by a search that began in PBEsol, and a hydrogen-like model with a calculated band mass of 1 free-electron masses binds it by roughly 0.036 eV.", "At a charge of −1, it has 4 O at 2.03 Å, where La had 4 O at 2.38 Å and 4 Se at 3.33 Å (of which 4 Se are now 3.84 Å away), and lies 0.9 Å off the site.", "Much of the conduction-band bottom lies on La, whose 4f levels r²SCAN misplaces, so the defect's levels are less sure than usual.", "With the Fermi level at the valence-band top, the formation energy is 4.68 eV at a charge of +1. By these runs that charge is never stable, and in a larger cell the defect may not keep it.", "O₂ is taken as no richer than at 1000 K and 1 bar, and all else is at 0 K. With the Fermi level less than 1.17 eV below the conduction-band bottom its energy is below zero, so it would form until it had pushed the Fermi level back.", "Only the nearest neighbours are listed, so longer bonds may be left out. HSE06 often makes so wide a gap too narrow, by a few tenths of an eV or, in the widest, by over 2 eV, so levels may lie further from one edge or both than is given, and one just inside the true gap may be missed. The edges' error also passes into the formation energies of charged states, and of those with a shallow or localised carrier."]}, "run_times": {"this_property": ["Our DFT code, r²SCAN single point (8 atoms, 64 k-points): 8 s on 4 vCPUs (AMD EPYC).", "Our DFT code, HSE06 single point with band energies (8 atoms, 64 k-points, bands at 2 k-points): 39 s on 16 vCPUs (AMD EPYC).", "Our DFT code, r²SCAN single point with band energies (8 atoms, 128 k-points, bands at 4 k-points): 8 s on 4 vCPUs (AMD EPYC).", "Our DFT code, r²SCAN DFPT Γ-point phonons, permittivity and Born charges with their ground state (8 atoms, 100 k-points, further k-points of its own for the field's response): 32 s on 16 vCPUs (AMD EPYC).", "pydefect, finite-size charge corrections, 7 runs: 2 to 3 s each on 4 vCPUs (AMD EPYC), summing to 15 s.", "Its runs, timed or not, include those on the perfect crystal, and any on an element, but not those behind its hull of competing phases."]}}